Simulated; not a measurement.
{"material": "amorphous Bi₆₃Pb₂₄Zn₁₃ oxide", "nominal_atomic_percent": {"Bi": 27.21, "O": 56.8, "Pb": 10.37, "Zn": 5.62}, "how_its_cells_were_made": "The learned potential PET-MAD-S 1.6 cooled 6 melts of about 102 atoms (starting temperature 4000 to 4400 K) at 88 to 97 K/ps, with its pressure corrected to DFT's, to 45% of their starting temperature, and then to 300 K in a few ps. VASP, in r²SCAN+rVV10 without spin, then relaxed each glass's atoms and volume at 0 K. Springs kept the hot anions from pairing. So fast a quench leaves more disorder than a real glass has, and the composition may really crystallise or unmix.", "cell": "Number 5 of 6. One cell's values scatter about the glass's.", "atoms_in_the_cell": {"Bi": 28, "O": 58, "Pb": 11, "Zn": 5}, "structure": {"method": "A learned potential's quench, last relaxed in r²SCAN+rVV10 by our DFT code.", "cubic_cell_side_angstrom": 12.523, "positions_angstrom": {"Bi": [[11.21, 7.26, 8.33], [1.83, 3.72, 3.58], [12.46, 2.95, 10.26], [4.89, 0.0, 8.53], [11.87, 6.03, 4.38], [4.74, 10.98, 2.47], [8.33, 11.01, 3.18], [7.32, 11.85, 12.2], [8.31, 1.6, 9.33], [11.4, 12.28, 8.47], [1.04, 11.5, 2.63], [2.34, 0.5, 5.66], [6.36, 3.19, 11.8], [2.37, 4.29, 0.17], [9.92, 8.68, 5.34], [5.78, 6.3, 8.47], [7.91, 11.35, 6.87], [11.08, 4.98, 1.06], [4.64, 9.67, 10.93], [5.02, 6.4, 11.91], [6.53, 2.53, 6.47], [9.48, 1.84, 0.13], [7.15, 8.26, 1.3], [5.2, 4.72, 2.94], [2.01, 6.26, 9.46], [7.18, 1.87, 2.76], [1.29, 9.71, 9.93], [10.65, 10.95, 0.22]], "O": [[6.04, 7.12, 2.67], [11.0, 1.42, 9.64], [8.8, 0.4, 10.94], [2.69, 9.47, 11.61], [8.71, 10.14, 11.95], [7.32, 1.64, 0.4], [3.74, 12.31, 4.3], [9.94, 7.92, 10.17], [4.13, 7.02, 7.38], [10.1, 10.12, 2.14], [5.53, 4.5, 7.14], [2.92, 6.36, 11.84], [10.38, 6.54, 2.28], [4.24, 5.15, 1.1], [9.46, 0.02, 7.73], [0.98, 5.13, 5.38], [10.69, 4.36, 4.55], [11.68, 8.9, 0.39], [1.45, 8.41, 8.27], [2.0, 2.52, 5.27], [1.43, 1.73, 9.46], [1.99, 4.23, 10.57], [6.26, 1.92, 10.14], [4.81, 5.12, 9.89], [5.13, 8.43, 0.24], [3.68, 2.32, 12.26], [5.09, 11.1, 7.05], [6.58, 3.66, 1.84], [9.21, 10.7, 5.14], [9.64, 5.74, 8.46], [7.16, 0.4, 5.64], [2.54, 4.46, 7.73], [8.25, 7.39, 5.69], [10.61, 5.86, 11.74], [2.09, 0.5, 1.6], [0.04, 2.83, 2.74], [6.34, 3.1, 4.51], [0.6, 2.08, 12.1], [0.75, 12.47, 4.43], [5.34, 0.31, 1.79], [6.63, 10.36, 1.45], [3.34, 10.19, 9.11], [4.74, 1.43, 6.89], [10.08, 9.04, 7.35], [8.94, 12.33, 0.98], [10.93, 6.51, 6.19], [8.5, 3.4, 11.28], [3.74, 2.98, 2.85], [9.28, 2.46, 2.33], [0.16, 5.48, 8.71], [10.98, 10.78, 9.84], [8.03, 8.89, 3.3], [0.5, 5.69, 0.92], [6.98, 12.49, 8.62], [0.7, 7.73, 10.84], [4.96, 7.81, 10.07], [11.91, 12.4, 1.79], [6.02, 10.67, 4.09]], "Pb": [[10.79, 2.19, 4.0], [3.7, 5.22, 6.05], [1.59, 7.85, 0.51], [6.34, 8.17, 4.65], [3.65, 3.16, 9.21], [2.32, 0.74, 11.42], [3.27, 9.18, 7.11], [8.99, 9.83, 9.66], [8.77, 5.87, 10.52], [0.47, 3.85, 7.11], [8.97, 5.31, 6.29]], "Zn": [[3.84, 1.53, 1.59], [0.32, 1.54, 1.36], [5.37, 12.07, 5.35], [10.54, 8.31, 1.86], [11.35, 7.66, 11.48]]}}, "density": {"method": "The volume that VASP's r²SCAN+rVV10 gave after the learned potential's quench.", "known_error": "It was 4% from the measured density (root mean square) in 45 oxide glasses and dense films.", "g_per_cm3": 7.94}, "thermal_conductivity": {"method": "Calculated by the harmonic theory of Allen and Feldman, in r²SCAN+rVV10 without spin, by our plane-wave PAW DFT code. That relaxed the cell's atoms again at its volume, to 0.003 eV/Å, and found its force constants by perturbation theory, at 500 eV and Γ. They were interpolated to 4×4×4 wavevectors, with the long-ranged forces of the Born charges. A mode's diffusivity sums its couplings to the others by the heat flux, and we gave that sum's delta function a Gaussian's standard deviation of 0.65 meV, which is four spacings of the lower half of the modes. The modes have Bose–Einstein statistics, and the structure is frozen at every temperature. Anharmonicity, the long free paths of sound waves, any electrons' heat and a film's interfaces are left out.", "known_error": "It usually reads low, and it failed its check on films. For about 55 bulk oxide glasses at room temperature, it gave a median 0.8 of the measured value, and 0.65 to 1.1 for eight in ten. About a quarter of those were measured as diffusivities, which we multiplied by our own heat capacities. For 19 oxide and nitride films the median was 0.8 too, but that range was 0.5 to 1.6, and it predicted the changes between one laboratory's films no better than assuming none. In–Zn and In–Ga–Zn oxides read 0.45 to 0.75, and no oxide of Hf or Zr could be checked. Other temperatures are nearly unchecked, and the cold values can be much lower still, as Si₃N₄'s was at 100 K.", "cautions": ["Some of these results are doubtful; see the notes after them."], "at_300_k_w_per_m_k": 0.36, "along_x_y_and_z_at_300_k_w_per_m_k": [0.334, 0.354, 0.392], "by_temperature_w_per_m_k": {"100 K": 0.204, "150 K": 0.264, "200 K": 0.309, "250 K": 0.339, "300 K": 0.36, "400 K": 0.385, "500 K": 0.398, "600 K": 0.406}, "notes_on_the_results": {"cautions": ["In this cell, some interpolated modes away from Γ are imaginary, and are left out."]}}, "dielectric_response": {"method": "Perturbation theory in r²SCAN+rVV10 by our DFT code, on a shifted 2×2×2 mesh, with the ions' part from the harmonic modes at Γ. One soft mode can dominate that part in a cell.", "known_error": "These weren't themselves checked against measurements. In 356 oxide cells both constants were a median 2% above those of a method in VASP, whose static constant erred by about 25% against measured oxides. That one was 1.6 to 1.8 times too high for five of nine films with much La or Zr, and only 0.4 to 0.6 of the four highest measured constants, those of Nb₂O₅, SrTa₂O₆, LaLuO₃ and a bismuth borate.", "electronic_dielectric_constant": 4.99, "static_dielectric_constant": 21.6, "mean_born_charges_e": {"Bi": 3.68, "O": -2.48, "Pb": 2.77, "Zn": 2.07}}, "run_times": ["r²SCAN+rVV10 relaxation, perturbation theory with a field and Allen–Feldman sums in our DFT code (102 atoms): 1,094 s on 16 vCPUs (AMD EPYC)."]}